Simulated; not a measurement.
{"formula": "HfZrPt", "space_group": "P4/mmm", "property": "optical response and colour of a metal", "method": {"name": "r²SCAN", "program": "dft", "known_error": "In our tests on 21 metals, its reflectance near 633 nm missed the measured one by 4 percentage points in the median, but by 19 to 28 in copper, TiN and AuAl₂, and in an earlier test by 38 in VN."}, "notes": ["The spectrum is that of independent particles, without local fields or spin–orbit coupling. The free electrons' damping isn't calculated, but taken as 0.1 eV. The transitions between bands are smeared by 0.1 eV, and their lifetimes, which would smooth peaks and dips, are left out.", "A reflectance is a flat surface's at normal incidence, and the colour is that of its mirror reflection in daylight. They and ε are means over polarisations. The film is free-standing and has that mean ε, and the sunlight is AM1.5G. The sphere is far smaller than the wavelength, and a value for a range is a mean over photon energy.", "The lowest plasmon is taken as the first energy at which ε₁ rises through zero with an ε₂ under 2, or under 5 if that zero is sharp. The strongest peak of energy loss can lie far higher. Over 8 eV ε₁ often grazes zero, so the plasmon can be many eV wide, and another zero could have counted. Its energy hasn't been tested against measurement."], "caution": "The crystal's structure or ground state is in some doubt; see the notes after the results.", "structure": {"cell": {"a": 3.341, "c": 10.529}, "sites": [["Hf", "2g", 0, 0, 0.3455], ["Zr", "2h", 0.5, 0.5, 0.1584], ["Pt", "1a", 0, 0, 0], ["Pt", "1d", 0.5, 0.5, 0.5]], "relaxed_in": "r²SCAN", "starting_structure": "a calculated one from the Open Quantum Materials Database"}, "values": {"unscreened_plasma_energy_of_free_electrons_eV": 4.98, "least_unscreened_plasma_energy_over_polarisations_eV": 4.49, "polarisation_of_plasmon_and_onset": "across c", "lowest_plasmon_eV": 12.84, "interband_onset_eV": null, "reflectance_percent": {"450 nm": 56, "550 nm": 61, "633 nm": 61, "650 nm": 60}, "permittivity_at_633_nm": {"ε1": -0.41, "ε2": 31}, "interband_ε2": {"0.5 eV": 35, "0.75 eV": 34, "1 eV": 35, "1.25 eV": 29, "1.5 eV": 25, "2 eV": 31, "3 eV": 16, "5 eV": 14}, "plasmonic_quality_−ε1/ε2_at_633_nm": 0.01, "colour_CIELAB": {"L*": 82, "a*": 1, "b*": 4, "C*": 4}, "sunlight_absorbed_by_an_opaque_piece_percent": 39, "daylight_through_a_10_nm_film_percent": 19, "width_of_hyperbolic_range_eV": 0.0, "absorption_of_a_small_sphere_in_water_um2_per_um3": {"400 to 700 nm": 13, "700 to 1350 nm": 4.8}, "mean_interband_ε2_from_800_to_2500_nm": 32}, "ground_state": {"method": "r²SCAN", "program": "dft", "energy_above_hull_meV_per_atom": 50, "magnetic_order": "none"}, "notes_on_the_results": {"notes": ["The free electrons' plasma energy is 4.98 eV (5.2 across c and 4.5 along c). The plasmon is given for light polarised across c, where the crystal conducts best. That polarisation's ε₁ first rises through zero at 0.89 eV, but with an ε₂ of 34 that is too damped to count as a plasmon. The lowest zero that is sharp, or has little loss, is the plasmon at 12.84 eV.", "Up to 8 eV, the mean ε₂ of the transitions between bands has local peaks of 31 at 1.9 eV and 14 at 5.0 eV. For light polarised across c, the ε₂ of the transitions between bands is already over 1 at 0.3 eV, the lowest energy that is looked at, so no onset is given. A clear window, in which it stays under 1 just above the plasmon, is looked for only where the plasmon lies under 5 eV.", "At 633 nm, by axis, ε is 0.45 + 36i across c and −2.1 + 21i along c. Depending on the polarisation, it reflects 63% across c and 56% along c, a contrast of 6 points by the unrounded values.", "Between 0.5 and 5 eV, a small sphere of it in water absorbs with its most prominent peak at 3.80 eV, where its cross-section for each volume is 54 μm² per μm³ and ε is −2.6 + 6.4i for the polarisation that absorbs most. The sphere's plasmon needs ε₁ near −3.5 and a small ε₂.", "From 0.89 eV to 1.60 eV, ε₁ is negative for one polarisation and positive for another, and that is the widest of several such stretches. But to count as hyperbolic it has to be larger in size than ε₂ in both, and no such range is 0.05 eV wide. Within that stretch it comes nearest at 1.53 eV, where ε is 4.7 + 29i across c and −3.1 + 18i along c.", "The remaining notes are on the crystal's structure and ground state.", "The crystal lies 50 meV per atom above another structure of this formula, one built by analogy with a form of HfZrP, in space group Pnma."]}, "run_times": {"this_property": ["r²SCAN single point with independent-particle optics (6 atoms, 486 k-points, 123 bands, k·p interpolation between the k-points): 49 s on 4 vCPUs (AMD EPYC)."]}}